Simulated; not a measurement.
{"formula": "BaF2", "space_group": "Fm-3m", "property": "the electronic and static permittivities, Born charges and optical vibrations at Γ", "method": {"name": "the dielectric response, starting from the crystal as relaxed in revPBE", "program": "our DFT code", "run_in": "revPBE", "as_run": ["Our DFT code calculated the response to a field and the vibrations at Γ by perturbation theory in revPBE, for the relaxed crystal."], "by_quantity": ["birefringence: revPBE, of the electrons alone, at long wavelengths; in size", "refractive index: revPBE, of the electrons alone, at long wavelengths"], "in_general": "Perturbation theory gives the electronic permittivity and, except in most magnets, the Born charges. Where it can't take the ground state's functional, another stands in. Harmonic vibrations give the ions' part. Against measurements, r²SCAN's electronic permittivity was typically 5% off (HSE06's 2%), at worst 31% high or 66% low, and the top frequency 3%. Across 120 crystals, r²SCAN's static permittivity was typically 4% off below 20, and 21% above. Our DFT code gives the electrons' response and force constants. A repeat uses VASP. Our own scripts take slopes where runs give only forces or Berry phases, impose symmetry and sum rules, find the modes, and apply Gonze and Lee's formulas."}, "notes": ["Our DFT code calculated the response to a field and the vibrations at Γ by perturbation theory in revPBE, for the relaxed crystal."], "values": {"electronic_permittivity": 2.28, "static_permittivity": 10.4, "refractive_index": 1.511, "birefringence": 0, "lowest_optical_vibration_at_Γ_in_cm⁻¹": 146, "highest_vibration_at_Γ_without_the_longitudinal_shift_in_cm⁻¹": 218, "highest_vibration_at_Γ_with_the_longitudinal_shift_in_cm⁻¹": 311}, "structure": {"cell": {"a": 6.331}, "sites": [["Ba", "4a", 0, 0, 0], ["F", "8c", 0.25, 0.25, 0.25]], "relaxed_in": "revPBE", "starting_structure": "a measured one from the Crystallography Open Database"}, "notes_on_the_results": {"notes": ["Electronic permittivity ε∞, with the ions held: 2.28. Well below the gap and above the vibrations, the mean gives a refractive index of 1.511.", "Born charges in e, as means over directions: Ba +2.58, F −1.29.", "Static permittivity, with the ions free and the cell held: 10.4. The ions' part comes from the vibration at 146 cm⁻¹, whose kinetic energy is 78% F and 22% Ba.", "Optical vibrations at Γ, without the longitudinal shift, in cm⁻¹: 146* (×3), 218 (×3). Those marked * are infrared-active. The lowest one's kinetic energy is 78% F and 22% Ba, and the highest one's 100% F. With the field that a long polar wave brings, the highest frequency in any direction is 311 cm⁻¹, and that vibration's kinetic energy is 78% F and 22% Ba."]}, "run_times": {"this_calculation": ["Our DFT code, revPBE DFPT Γ-point phonons, permittivity and Born charges with their ground state (3 atoms, 5×5×5 k-mesh): 14 s on 4 vCPUs (Intel Xeon)."]}}